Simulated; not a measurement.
{"material": "NbSi₂ on AlGaAs₂(001)", "family": "semiconductors under one contact", "design": {"semiconductor": "AlGaAs2", "face": "(001)", "contact": "NbSi2"}, "name": "NbSi₂ on AlGaAs₂(001)", "semiconductor": "AlGaAs2", "semiconductor_face": "(001)", "contact": "NbSi2", "contact_structure": "CrSi₂ type", "contact_space_group": "P6_222", "spin": "none, so any magnetic order is left out", "terminating_element": null, "segregated_element": null, "method": "Periodic cells of alternating semiconductor and contact, each with two interfaces and its own orientation of the contact, which takes the strain. The learned potential PET-MAD chose each cell's endings and arrangement. Our DFT code then relaxed all but the semiconductor's middle in r²SCAN (PAW, 480 eV). A barrier joins r²SCAN's Fermi level to the bulk's HSE06 band edges through the electrostatic potential in that middle, with spin–orbit coupling in the valence edge. It and the interface energy are means of the cell's two interfaces. The interface energy is against the bulk semiconductor and the strained contact, whose strain energy is the learned potential's, at the chemical potentials given, which are in the middle of any range that is left free, and against the pure element for any added atoms. That with no reservoir has each cell at the potentials that favour it least, of those that the two crystals allow with the difference between the two mixed elements held as given. A relaxation has settled once its forces are under 0.12 eV/Å and the next step promises under 0.03 eV, or once they are under 0.35 eV/Å and two steps have gained under 0.03 eV.", "check_against_measurements": {"summary": "The calculated electron barriers were compared with 84 published values, for cleanly laid metals and a few silicides on 16 semiconductors, and their difference between two semiconductors under one contact was 0.42 eV off (root mean square), or 0.38 eV without two partly finished cases. Diamond, SiC, GaN and ZnO were then set aside, as their barriers had been 0.6 to 1.2 eV off in separate checks of changing the contact, and on the other eleven it was 0.30 eV off, against 0.58 eV for predicting none, with barriers that were 0.16 eV too low on average, and nearly 0.4 eV on ZnS, ZnTe and CdTe. The difference between two contacts on one III–V crystal was worse than predicting none, and so was that between two nitrides or other such compounds on Si or Ge. On Ge, counting a later comparison, six of the seven contacts that were calculated under 0.35 eV measure 0.49 to 0.60. The ordered alloys, InAs, GaSb, AlSb, AlP, BP, BAs, BeTe, CdSe, the polar faces of CdS, compound contacts on any of these but Si and Ge, hole barriers, interface energies and the effect of changing the face are unchecked.", "properties": {"electron barrier": {"bar": "missed, with an error in a change of 0.42 eV, against a bar of 0.40 and 1.50 for predicting no change, once two partly finished cases are counted", "least_change_taken_as_resolved": "0.45 eV"}}, "failed": {"a barrier's change between two contacts on one III–V crystal": "an error in a change of 0.22 eV, against a bar of 0.40 and 0.17 for predicting no change", "a barrier's change between two nitrides or other such compounds on Si or Ge": "an error in a change of 0.36 eV, against a bar of 0.40 and 0.26 for predicting no change"}}, "notes": ["arsenic's chemical potential is against its layers as r²SCAN relaxed them, which lie much further apart than in grey arsenic", "every interface is clean and at 0 K; the search lets the outer 3 to 4 Å of each crystal mix, which for a reactive metal can take up most or all of the contact, as that may be only 11 Å thick", "the search is short and can miss the lowest arrangement, and the barriers have no image lowering or band bending", "the k-mesh is shifted to leave out the zone's centre, so states at a band's very edge aren't sampled; a negative barrier means that the Fermi level lies in the band, and its size is rough", "VASP supplied the band edges' small steps from the k-mesh to the true extrema, and the spin–orbit shift", "the two mixed elements' chemical potentials differ as the energies of formation of AlAs and GaAs do, or as nearly as the contact allows", "AlGaAs₂ is an ordered crystal, which stands for the alloy with equal parts", "a parent compound's calculated gap is 0.2 to 0.4 eV too narrow, so this crystal's is probably narrower than the real alloy's"], "caution": "Some of these results are doubtful; see the notes after them.", "electron_barrier_eV": 0.75, "hole_barrier_eV": 0.99, "hse06_band_gap_eV": 1.74, "interface_energy_J_per_m2": 1.5, "interface_energy_with_no_reservoir_J_per_m2": 1.94, "values_are": "means over the cells", "cells_without_a_result": 0, "barrier_standard_error_eV": 0.08, "barrier_standard_error_is": "from the 0.14 eV by which such a contact's cells usually scatter", "chemical_potentials_against_the_elements_eV": {"Al": -0.79, "Ga": -0.45, "As": -0.45, "Nb": -0.8, "Si": -0.4}, "cells": [{"contact_face": "(10-10)", "contact_strains_percent": [4.0, -1.8], "area_angstrom2": 96.7, "formula": "Al24As55Ga25Nb33Si57", "electron_barrier_eV": 0.8, "hole_barrier_eV": 0.94, "interface_energy_J_per_m2": 1.27, "k_mesh": [4, 2, 1], "largest_force_eV_per_angstrom": 0.105, "relaxation_settled": true, "thickest_mixed_layer_angstrom": 0.5, "contact_atoms": 90, "contact_atoms_over_3.6_angstrom_from_the_semiconductors": 55, "structure_from_the_learned_potential": {"lattice_angstrom": [[8.029, 0.0, 0.0], [0.0, 12.044, 0.0], [3.397, -2.016, 38.447]], "species": ["Nb", "Nb", "Nb", "Si", "Si", "Si", "Si", "Si", "Si", "Si", "Si", "Si", "Nb", "Nb", "Nb", "Nb", "Nb", "Nb", "Si", "Ga", "Si", "As", "As", "As", "As", "As", "As", "Al", "Al", "Al", "Al", "Al", "Al", "As", "As", "As", "As", "As", "As", "Ga", "Ga", "Ga", "Ga", "Ga", "Ga", "As", "As", "As", "As", "As", "As", "Al", "Al", "Al", "Al", "Al", "Al", "As", "As", "As", "As", "As", "As", "Ga", "Ga", "Ga", "Ga", "Ga", "Ga", "As", "As", "As", "As", "As", "As", "Al", "Al", "Al", "Al", "Al", "Al", "As", "As", "As", "As", "As", "As", "Ga", "Ga", "Ga", "Ga", "Ga", "Ga", "As", "As", "As", "As", "As", "As", "Al", "Al", "Al", "Al", "Al", "Al", "As", "As", "As", "As", "As", "As", "Ga", "Ga", "Ga", "Ga", "Ga", "Ga", "As", "As", "As", "As", "As", "As", "As", "Si", "Nb", "Nb", "Nb", "Nb", "Nb", "Nb", "Si", "Si", "Si", "Si", "Si", "Si", "Si", "Si", "Si", "Nb", "Nb", "Nb", "Si", "Si", "Si", "Si", "Si", "Si", "Si", "Si", "Si", "Nb", "Nb", "Nb", "Nb", "Nb", "Nb", "Si", "Si", "Si", "Si", "Si", "Si", "Si", "Si", "Si", "Nb", "Nb", "Nb", "Si", "Si", "Si", "Si", "Si", "Si", "Si", "Si", "Si", "Nb", "Nb", "Nb", "Nb", "Nb", "Nb", "Si", "Si", "Si", "Si", "Si", "Si", "Si", "Si", "Si"], "cartesian_positions_angstrom": [[3.312, 4.005, -15.033], [0.632, 0.008, -15.022], [5.982, 8.027, -14.922], [6.178, 0.272, -14.356], [3.144, 11.755, -14.333], [5.794, 3.727, -14.333], [0.458, 7.763, -14.314], [3.476, 8.294, -14.307], [0.81, 4.308, -14.31], [1.991, 2.011, -13.765], [7.322, 10.042, -13.716], [4.626, 6.006, -13.701], [7.516, 2.411, -12.915], [1.767, 9.723, -12.899], [2.144, 6.375, -12.901], [4.491, 1.549, -12.912], [4.862, 10.406, -12.858], [7.104, 5.653, -12.83], [0.553, 0.025, -12.397], [3.409, 3.989, -12.303], [5.99, 8.024, -11.789], [3.483, 8.203, -11.442], [0.457, 7.873, -11.436], [2.761, 11.997, -11.298], [6.311, 0.118, -11.334], [5.741, 3.834, -11.311], [1.11, 4.127, -11.283], [2.018, 2.064, -10.002], [5.958, 6.113, -10.033], [6.086, 9.906, -10.027], [1.795, 6.199, -9.97], [2.208, 9.892, -9.96], [6.042, 1.988, -9.736], [3.909, 6.034, -8.629], [0.101, 10.028, -8.618], [0.075, 1.991, -8.47], [3.968, 2.027, -8.477], [7.888, 6.045, -8.471], [4.154, 10.033, -8.481], [0.037, 11.987, -7.11], [3.986, 4.079, -7.114], [-0.02, 4.036, -7.071], [4.028, 8.006, -7.107], [8.011, 8.059, -7.095], [4.035, -0.008, -7.068], [6.057, -0.0, -5.678], [5.992, 4.017, -5.677], [6.018, 8.03, -5.664], [2.022, -0.014, -5.666], [1.997, 4.026, -5.67], [2.008, 8.03, -5.688], [6.022, 10.037, -4.256], [6.022, 2.007, -4.256], [6.022, 6.022, -4.256], [2.007, 10.037, -4.256], [2.007, 2.007, -4.256], [2.007, 6.022, -4.256], [0.0, 10.037, -2.844], [0.0, 2.007, -2.844], [0.0, 6.022, -2.844], [4.015, 10.037, -2.844], [4.015, 2.007, -2.844], [4.015, 6.022, -2.844], [0.0, 0.0, -1.422], [8.029, 4.015, -1.422], [8.029, 8.029, -1.422], [4.015, 12.044, -1.422], [4.015, 4.015, -1.422], [4.015, 8.029, -1.422], [6.022, 0.0, 0.0], [6.022, 4.015, 0.0], [6.022, 8.029, 0.0], [2.007, 0.0, 0.0], [2.007, 4.015, 0.0], [2.007, 8.029, 0.0], [6.022, 10.037, 1.411], [6.022, 2.007, 1.411], [6.022, 6.022, 1.411], [2.007, 10.037, 1.411], [2.007, 2.007, 1.411], [2.007, 6.022, 1.411], [0.0, 10.037, 2.822], [0.0, 2.007, 2.822], [0.0, 6.022, 2.822], [4.015, 10.037, 2.822], [4.015, 2.007, 2.822], [4.015, 6.022, 2.822], [0.0, 0.0, 4.245], [8.029, 4.015, 4.245], [8.029, 8.029, 4.245], [4.015, 12.044, 4.245], [4.015, 4.015, 4.245], [4.015, 8.029, 4.245], [6.019, 0.01, 5.659], [6.021, 4.034, 5.686], [6.018, 7.997, 5.684], [2.012, 0.013, 5.675], [2.011, 4.002, 5.682], [2.011, 8.01, 5.675], [5.979, 10.034, 7.029], [2.029, 10.034, 7.048], [6.038, 2.018, 7.064], [2.001, 6.003, 7.093], [2.007, 2.009, 7.11], [6.025, 6.011, 7.15], [8.006, 10.041, 8.366], [4.052, 1.963, 8.499], [4.013, 10.032, 8.506], [8.01, 2.003, 8.529], [3.978, 6.033, 8.559], [0.035, 6.001, 8.574], [7.975, 8.117, 9.837], [0.006, 11.968, 9.842], [4.058, 3.969, 9.891], [4.009, 12.013, 9.964], [4.008, 8.068, 9.985], [0.044, 3.972, 10.012], [1.95, 0.019, 11.295], [6.053, 7.981, 11.332], [1.928, 8.422, 11.343], [6.052, 11.861, 11.386], [5.944, 4.165, 11.531], [2.201, 3.641, 11.534], [1.359, 6.154, 12.414], [6.749, 1.931, 12.525], [3.84, 5.486, 13.183], [6.527, 9.762, 13.187], [1.203, 1.727, 13.2], [6.871, 6.235, 13.194], [1.545, 10.332, 13.202], [4.225, 2.48, 13.215], [8.044, 3.972, 13.976], [5.355, -0.0, 14.0], [2.734, 8.055, 13.992], [5.148, 7.658, 14.485], [2.932, 0.348, 14.513], [7.836, 11.713, 14.508], [0.218, 8.377, 14.508], [5.618, 4.36, 14.637], [2.45, 3.638, 14.64], [1.354, 6.03, 15.18], [4.043, 10.032, 15.188], [6.708, 1.986, 15.229], [6.551, 9.748, 15.873], [1.188, 1.72, 15.901], [3.863, 5.744, 15.871], [6.881, 6.29, 15.884], [1.527, 10.313, 15.888], [4.201, 2.264, 15.895], [2.695, 8.021, 16.516], [5.372, 12.032, 16.534], [0.02, 4.009, 16.521], [7.833, 11.715, 17.292], [2.476, 3.683, 17.318], [5.155, 7.69, 17.282], [0.234, 8.339, 17.286], [2.912, 0.318, 17.296], [5.587, 4.337, 17.319], [1.354, 6.012, 18.02], [4.035, 10.026, 17.988], [6.711, 2.005, 18.026], [1.607, 10.395, 18.69], [4.279, 2.368, 18.713], [6.954, 6.382, 18.702], [6.463, 9.66, 18.692], [1.113, 1.635, 18.706], [3.783, 5.652, 18.708], [2.694, 8.019, 19.331], [5.371, 12.033, 19.332], [0.018, 4.008, 19.351], [7.873, 11.759, 20.004], [2.513, 3.739, 20.032], [5.195, 7.744, 20.008], [0.197, 8.29, 20.012], [2.871, 0.269, 20.01], [5.546, 4.287, 20.026], [4.034, 10.027, 20.62], [6.706, 1.998, 20.638], [1.353, 6.014, 20.661], [1.14, 1.674, 21.412], [3.808, 5.691, 21.424], [6.498, 9.693, 21.406], [1.573, 10.347, 21.401], [4.241, 2.333, 21.418], [6.927, 6.34, 21.422], [2.685, 8.014, 22.16], [5.372, 12.036, 22.137], [0.022, 4.013, 22.174], [2.943, 0.372, 22.835], [5.615, 4.373, 22.836], [0.264, 8.374, 22.847], [7.802, 11.661, 22.832], [2.445, 3.647, 22.868], [5.119, 7.66, 22.833]]}, "structure_relaxed_in_r2scan": {"lattice_angstrom": [[8.029, 0.0, 0.0], [0.0, 12.044, 0.0], [3.381, -2.005, 38.519]], "species": ["Nb", "Nb", "Nb", "Si", "Si", "Si", "Si", "Si", "Si", "Si", "Si", "Si", "Nb", "Nb", "Nb", "Nb", "Nb", "Nb", "Si", "Ga", "Si", "As", "As", "As", "As", "As", "As", "Al", "Al", "Al", "Al", "Al", "Al", "As", "As", "As", "As", "As", "As", "Ga", "Ga", "Ga", "Ga", "Ga", "Ga", "As", "As", "As", "As", "As", "As", "Al", "Al", "Al", "Al", "Al", "Al", "As", "As", "As", "As", "As", "As", "Ga", "Ga", "Ga", "Ga", "Ga", "Ga", "As", "As", "As", "As", "As", "As", "Al", "Al", "Al", "Al", "Al", "Al", "As", "As", "As", "As", "As", "As", "Ga", "Ga", "Ga", "Ga", "Ga", "Ga", "As", "As", "As", "As", "As", "As", "Al", "Al", "Al", "Al", "Al", "Al", "As", "As", "As", "As", "As", "As", "Ga", "Ga", "Ga", "Ga", "Ga", "Ga", "As", "As", "As", "As", "As", "As", "As", "Si", "Nb", "Nb", "Nb", "Nb", "Nb", "Nb", "Si", "Si", "Si", "Si", "Si", "Si", "Si", "Si", "Si", "Nb", "Nb", "Nb", "Si", "Si", "Si", "Si", "Si", "Si", "Si", "Si", "Si", "Nb", "Nb", "Nb", "Nb", "Nb", "Nb", "Si", "Si", "Si", "Si", "Si", "Si", "Si", "Si", "Si", "Nb", "Nb", "Nb", "Si", "Si", "Si", "Si", "Si", "Si", "Si", "Si", "Si", "Nb", "Nb", "Nb", "Nb", "Nb", "Nb", "Si", "Si", "Si", "Si", "Si", "Si", "Si", "Si", "Si"], "cartesian_positions_angstrom": [[3.327, 4.02, -15.108], [0.651, -0.003, -15.101], [5.997, 8.026, -14.987], [6.175, 0.261, -14.393], [3.156, 11.775, -14.354], [5.82, 3.729, -14.365], [0.473, 7.783, -14.352], [3.487, 8.285, -14.345], [0.834, 4.299, -14.331], [2.008, 2.02, -13.808], [7.333, 10.041, -13.774], [4.65, 6.006, -13.771], [7.516, 2.449, -12.928], [1.8, 9.723, -12.967], [2.137, 6.379, -12.971], [4.535, 1.521, -12.935], [4.848, 10.361, -12.907], [7.149, 5.717, -12.891], [0.573, 0.072, -12.484], [3.44, 3.968, -12.371], [5.996, 8.026, -11.828], [3.471, 8.189, -11.484], [0.488, 7.884, -11.475], [2.681, 12.087, -11.272], [6.308, 0.12, -11.335], [5.779, 3.854, -11.308], [1.229, 4.004, -11.233], [2.006, 2.035, -9.862], [5.881, 6.176, -10.067], [6.16, 9.853, -10.068], [1.727, 6.15, -9.984], [2.25, 9.918, -9.99], [6.045, 1.994, -9.742], [3.856, 6.033, -8.632], [0.142, 10.021, -8.618], [0.037, 1.989, -8.409], [3.998, 2.014, -8.432], [7.832, 6.042, -8.488], [4.194, 10.031, -8.513], [0.041, 11.973, -7.094], [3.976, 4.079, -7.107], [-0.045, 4.049, -7.059], [4.02, 8.01, -7.126], [8.011, 8.054, -7.106], [4.059, -0.032, -7.063], [6.066, -0.008, -5.661], [5.975, 4.022, -5.662], [6.012, 8.031, -5.673], [2.036, -0.016, -5.665], [1.983, 4.029, -5.668], [2.006, 8.03, -5.692], [6.022, 10.037, -4.256], [6.022, 2.007, -4.256], [6.022, 6.022, -4.256], [2.007, 10.037, -4.256], [2.007, 2.007, -4.256], [2.007, 6.022, -4.256], [0.0, 10.037, -2.844], [0.0, 2.007, -2.844], [0.0, 6.022, -2.844], [4.015, 10.037, -2.844], [4.015, 2.007, -2.844], [4.015, 6.022, -2.844], [0.0, 0.0, -1.422], [8.029, 4.015, -1.422], [8.029, 8.029, -1.422], [4.015, 12.044, -1.422], [4.015, 4.015, -1.422], [4.015, 8.029, -1.422], [6.022, 0.0, 0.0], [6.022, 4.015, 0.0], [6.022, 8.029, 0.0], [2.007, 0.0, 0.0], [2.007, 4.015, 0.0], [2.007, 8.029, 0.0], [6.022, 10.037, 1.411], [6.022, 2.007, 1.411], [6.022, 6.022, 1.411], [2.007, 10.037, 1.411], [2.007, 2.007, 1.411], [2.007, 6.022, 1.411], [0.0, 10.037, 2.822], [0.0, 2.007, 2.822], [0.0, 6.022, 2.822], [4.015, 10.037, 2.822], [4.015, 2.007, 2.822], [4.015, 6.022, 2.822], [0.0, 0.0, 4.245], [8.029, 4.015, 4.245], [8.029, 8.029, 4.245], [4.015, 12.044, 4.245], [4.015, 4.015, 4.245], [4.015, 8.029, 4.245], [6.02, 0.0, 5.655], [6.018, 4.029, 5.672], [6.016, 8.002, 5.673], [2.013, 0.005, 5.667], [2.012, 4.0, 5.669], [2.011, 8.012, 5.665], [5.986, 10.028, 7.048], [2.03, 10.029, 7.058], [6.027, 2.012, 7.061], [2.008, 6.0, 7.085], [2.018, 2.004, 7.105], [6.024, 6.011, 7.136], [8.016, 10.024, 8.386], [4.05, 1.962, 8.505], [4.013, 10.033, 8.514], [8.014, 2.0, 8.501], [3.986, 6.035, 8.544], [0.033, 5.985, 8.546], [8.011, 8.075, 9.845], [-0.014, 11.981, 9.835], [4.059, 3.98, 9.894], [3.991, 12.016, 9.981], [4.035, 8.056, 9.984], [0.02, 3.96, 9.997], [1.925, 0.054, 11.29], [6.076, 7.973, 11.321], [1.965, 8.387, 11.35], [6.048, 11.848, 11.384], [5.955, 4.176, 11.522], [2.157, 3.674, 11.499], [1.315, 6.092, 12.448], [6.755, 1.956, 12.52], [3.845, 5.572, 13.234], [6.44, 9.76, 13.223], [1.198, 1.742, 13.232], [6.847, 6.254, 13.221], [1.616, 10.345, 13.218], [4.19, 2.479, 13.224], [8.029, 3.988, 13.996], [5.358, 0.006, 14.028], [2.726, 8.068, 14.042], [5.12, 7.662, 14.536], [2.956, 0.38, 14.534], [7.833, 11.691, 14.489], [0.214, 8.409, 14.494], [5.622, 4.356, 14.65], [2.419, 3.663, 14.655], [1.338, 6.049, 15.201], [4.035, 10.044, 15.191], [6.709, 1.99, 15.242], [6.559, 9.766, 15.887], [1.184, 1.718, 15.9], [3.853, 5.731, 15.891], [6.869, 6.305, 15.891], [1.5, 10.319, 15.889], [4.192, 2.302, 15.898], [2.688, 8.023, 16.554], [5.366, 12.054, 16.558], [0.014, 4.017, 16.54], [7.833, 11.733, 17.306], [2.467, 3.695, 17.34], [5.158, 7.711, 17.308], [0.223, 8.342, 17.301], [2.899, 0.325, 17.312], [5.585, 4.343, 17.338], [1.35, 6.025, 18.034], [4.029, 10.039, 18.007], [6.704, 2.008, 18.031], [1.598, 10.404, 18.714], [4.275, 2.375, 18.735], [6.943, 6.382, 18.73], [6.459, 9.676, 18.716], [1.112, 1.649, 18.727], [3.78, 5.662, 18.735], [2.683, 8.036, 19.34], [5.371, 12.044, 19.341], [0.016, 4.016, 19.346], [7.874, 11.765, 20.032], [2.511, 3.742, 20.065], [5.188, 7.749, 20.029], [0.186, 8.305, 20.035], [2.863, 0.284, 20.034], [5.546, 4.3, 20.052], [4.03, 10.041, 20.643], [6.708, 2.006, 20.647], [1.35, 6.024, 20.653], [1.14, 1.693, 21.458], [3.803, 5.7, 21.458], [6.496, 9.712, 21.452], [1.561, 10.347, 21.446], [4.248, 2.332, 21.46], [6.927, 6.356, 21.459], [2.676, 8.02, 22.158], [5.374, 12.045, 22.143], [0.027, 4.029, 22.164], [2.94, 0.376, 22.882], [5.612, 4.376, 22.853], [0.249, 8.372, 22.881], [7.807, 11.678, 22.873], [2.452, 3.665, 22.892], [5.119, 7.679, 22.852]]}}, {"contact_face": "(0001)", "contact_strains_percent": [0.5, -3.3], "area_angstrom2": 96.7, "formula": "Al24As54Ga24Nb37Si70", "electron_barrier_eV": 0.7, "hole_barrier_eV": 1.04, "interface_energy_J_per_m2": 1.71, "rough_electron_barriers_at_the_semiconductors_upper_and_lower_faces_from_the_field_in_its_middle_eV": [0.6, 0.79], "k_mesh": [4, 2, 1], "largest_force_eV_per_angstrom": 0.069, "relaxation_settled": true, "thickest_mixed_layer_angstrom": 0.2, "contact_atoms": 107, "contact_atoms_over_3.6_angstrom_from_the_semiconductors": 75, "structure_from_the_learned_potential": {"lattice_angstrom": [[-8.029, 0.0, 0.0], [-4.015, -12.044, 0.0], [2.101, 4.428, 40.33]], "species": ["Si", "Si", "Si", "Si", "Si", "Si", "Si", "Si", "Si", "Si", "Nb", "Nb", "Nb", "Nb", "Nb", "Nb", "Si", "Si", "Si", "Si", "Si", "Si", "Nb", "Nb", "Si", "Nb", "Nb", "Si", "Si", "Si", "As", "As", "Nb", "As", "As", "As", "As", "Al", "Al", "Al", "Al", "Al", "Al", "As", "As", "As", "As", "As", "As", "Ga", "Ga", "Ga", "Ga", "Ga", "Ga", "As", "As", "As", "As", "As", "As", "Al", "Al", "Al", "Al", "Al", "Al", "As", "As", "As", "As", "As", "As", "Ga", "Ga", "Ga", "Ga", "Ga", "Ga", "As", "As", "As", "As", "As", "As", "Al", "Al", "Al", "Al", "Al", "Al", "As", "As", "As", "As", "As", "As", "Ga", "Ga", "Ga", "Ga", "Ga", "Ga", "As", "As", "As", "As", "As", "As", "Al", "Al", "Al", "Al", "Al", "Al", "As", "As", "As", "As", "As", "As", "Ga", "Ga", "Ga", "Ga", "Ga", "Ga", "As", "As", "As", "As", "As", "Nb", "As", "Nb", "Nb", "Si", "Si", "Si", "Si", "Si", "Si", "Nb", "Nb", "Si", "Si", "Nb", "Si", "Si", "Si", "Si", "Si", "Si", "Si", "Si", "Nb", "Nb", "Si", "Si", "Nb", "Nb", "Nb", "Si", "Si", "Si", "Si", "Si", "Si", "Si", "Nb", "Nb", "Nb", "Nb", "Nb", "Si", "Si", "Si", "Si", "Si", "Nb", "Nb", "Nb", "Nb", "Nb", "Si", "Si", "Si", "Si", "Si", "Si", "Si", "Si", "Si", "Si", "Si", "Si", "Si", "Si", "Si", "Si", "Si", "Si", "Si", "Si", "Nb", "Nb", "Nb", "Nb", "Nb"], "cartesian_positions_angstrom": [[-4.846, -4.826, -15.679], [-3.359, -7.276, -15.673], [-7.401, -9.609, -15.648], [-8.837, -2.483, -15.647], [-4.814, -9.706, -15.62], [-7.384, -0.01, -15.605], [-4.832, -0.045, -15.601], [-3.389, -2.4, -15.597], [-8.834, -7.265, -15.585], [-7.411, -4.82, -15.588], [-2.097, -0.024, -15.631], [-10.129, -9.66, -15.637], [-6.096, -7.27, -15.619], [-6.105, -2.436, -15.627], [-2.119, -4.828, -15.612], [-4.132, -6.064, -13.606], [-1.42, -1.356, -13.499], [-6.78, -10.722, -13.494], [-6.748, -5.959, -13.483], [-9.259, -10.754, -13.482], [-6.968, -1.325, -13.474], [-9.552, -6.117, -13.458], [-4.123, -10.961, -13.377], [-4.064, -1.125, -13.373], [-5.308, -8.537, -13.348], [-8.095, -8.41, -13.343], [-8.134, -3.67, -13.337], [-5.298, -3.687, -13.323], [-2.857, -8.43, -13.32], [-2.863, -3.56, -13.296], [-6.082, -0.017, -11.536], [-6.066, -12.032, -11.461], [-8.159, -6.036, -11.353], [-6.31, -8.056, -11.244], [-6.379, -3.881, -11.222], [-9.741, -8.257, -11.204], [-1.731, -3.884, -11.191], [-2.995, -6.063, -11.095], [-6.116, -10.089, -9.891], [-6.144, -1.903, -9.855], [-1.979, -1.889, -9.841], [-9.994, -10.194, -9.819], [-5.96, -5.976, -9.729], [-3.822, -6.018, -8.659], [-8.145, -6.02, -8.604], [-4.049, -10.076, -8.541], [-4.057, -1.962, -8.545], [-8.033, -10.094, -8.406], [-8.065, -1.939, -8.393], [-3.989, -8.01, -7.16], [-3.994, -4.025, -7.158], [-8.022, -7.973, -7.121], [-8.029, -4.066, -7.12], [-4.023, -0.039, -7.016], [-4.037, -11.993, -7.008], [-10.033, -8.026, -5.689], [-2.008, -4.017, -5.688], [-5.999, -8.019, -5.704], [-6.004, -4.027, -5.705], [-10.048, -12.041, -5.632], [-6.037, -12.046, -5.621], [-10.037, -10.037, -4.256], [-2.007, -6.022, -4.256], [-6.022, -10.037, -4.256], [-6.022, -6.022, -4.256], [-6.022, -2.007, -4.256], [-2.007, -2.007, -4.256], [-8.029, -10.037, -2.844], [-8.029, -6.022, -2.844], [-4.015, -10.037, -2.844], [-4.015, -6.022, -2.844], [-4.015, -2.007, -2.844], [-8.029, -2.007, -2.844], [-8.029, -8.029, -1.422], [-8.029, -4.015, -1.422], [-4.015, -8.029, -1.422], [-4.015, -4.015, -1.422], [-8.029, -12.044, -1.422], [0.0, 0.0, -1.422], [-10.037, -8.029, 0.0], [-2.007, -4.015, 0.0], [-6.022, -8.029, 0.0], [-6.022, -4.015, 0.0], [-10.037, -12.044, 0.0], [-6.022, -12.044, 0.0], [-10.037, -10.037, 1.411], [-2.007, -6.022, 1.411], [-6.022, -10.037, 1.411], [-6.022, -6.022, 1.411], [-6.022, -2.007, 1.411], [-2.007, -2.007, 1.411], [-8.029, -10.037, 2.822], [-8.029, -6.022, 2.822], [-4.015, -10.037, 2.822], [-4.015, -6.022, 2.822], [-4.015, -2.007, 2.822], [-8.029, -2.007, 2.822], [-8.029, -8.029, 4.245], [-8.029, -4.015, 4.245], [-4.015, -8.029, 4.245], [-4.015, -4.015, 4.245], [-8.029, -12.044, 4.245], [0.0, 0.0, 4.245], [-10.03, -8.061, 5.676], [-2.007, -4.017, 5.656], [-6.026, -8.017, 5.689], [-6.021, -4.018, 5.682], [-10.032, -12.064, 5.69], [-6.028, -12.022, 5.678], [-2.032, -6.034, 7.036], [-1.987, -2.003, 7.042], [-6.059, -2.026, 7.104], [-5.989, -6.011, 7.104], [-6.042, -10.017, 7.104], [-10.024, -10.064, 7.106], [-8.063, -5.91, 8.45], [-3.988, -2.137, 8.457], [-4.02, -10.046, 8.481], [-3.972, -6.045, 8.529], [-8.074, -2.002, 8.533], [-8.032, -10.045, 8.574], [-8.051, -7.815, 9.889], [-4.002, -0.234, 9.896], [-4.066, -12.013, 9.918], [-3.967, -8.078, 9.916], [-8.085, -3.979, 10.006], [-3.959, -4.076, 10.007], [-6.041, -8.137, 11.25], [-10.027, -11.944, 11.254], [-6.023, -4.045, 11.263], [-10.019, -8.0, 11.462], [-2.031, -0.048, 11.461], [-8.025, -10.044, 11.504], [-2.006, -4.027, 11.648], [-1.998, -1.698, 13.583], [-10.041, -6.351, 13.585], [-7.359, -11.297, 13.665], [-8.697, -8.793, 13.666], [-4.599, -11.271, 13.671], [-3.425, -8.815, 13.671], [-7.387, -6.396, 13.693], [-4.655, -1.647, 13.694], [-10.015, -11.279, 13.694], [-6.039, -8.809, 13.692], [-7.38, -1.615, 13.709], [-4.659, -6.427, 13.714], [-6.02, -4.021, 13.726], [-8.593, -4.032, 13.76], [-3.449, -4.011, 13.763], [-8.695, -6.482, 15.848], [-3.346, -1.564, 15.849], [-0.659, -1.678, 15.853], [-3.351, -6.371, 15.855], [-7.393, -8.78, 15.875], [-8.663, -11.312, 15.877], [-6.016, -11.256, 15.876], [-10.04, -8.834, 15.877], [-11.386, -11.206, 15.889], [-4.669, -8.887, 15.888], [-2.006, -4.023, 15.925], [-6.016, -1.613, 15.941], [-6.026, -6.433, 15.94], [-7.362, -3.968, 15.948], [-4.68, -4.082, 15.949], [-2.732, -0.408, 18.085], [-10.765, -10.049, 18.082], [-6.758, -7.648, 18.102], [-2.737, -5.238, 18.097], [-6.75, -2.82, 18.115], [-8.028, -0.414, 18.089], [-8.028, -10.048, 18.087], [-4.013, -7.64, 18.088], [-8.034, -5.238, 18.104], [-4.007, -2.814, 18.104], [-5.28, -0.404, 18.106], [-5.29, -10.045, 18.083], [-9.306, -7.643, 18.088], [-5.287, -5.232, 18.119], [-1.271, -2.814, 18.103], [-2.004, -1.614, 20.29], [-10.036, -11.251, 20.288], [-6.02, -8.844, 20.286], [-10.035, -6.439, 20.289], [-6.018, -4.025, 20.293], [-7.376, -1.67, 20.307], [-7.38, -11.309, 20.296], [-3.363, -8.902, 20.296], [-7.377, -6.495, 20.304], [-3.36, -4.087, 20.292], [-4.66, -11.19, 20.288], [-8.676, -8.787, 20.3], [-4.659, -6.382, 20.304], [-8.67, -3.965, 20.301], [-4.662, -1.554, 20.309], [-11.406, -11.2, 22.491], [-7.382, -8.785, 22.504], [-3.364, -6.38, 22.501], [-7.376, -3.966, 22.503], [-3.362, -1.566, 22.503], [-0.649, -1.672, 22.51], [-8.676, -11.312, 22.502], [-4.66, -8.906, 22.505], [-8.671, -6.503, 22.503], [-4.647, -4.084, 22.492], [-6.02, -1.616, 22.534], [-6.02, -11.243, 22.504], [-10.034, -8.845, 22.519], [-6.02, -6.438, 22.519], [-2.003, -4.037, 22.502]]}, "structure_relaxed_in_r2scan": {"lattice_angstrom": [[-8.029, 0.0, 0.0], [-4.015, -12.044, 0.0], [2.148, 4.485, 40.323]], "species": ["Si", "Si", "Si", "Si", "Si", "Si", "Si", "Si", "Si", "Si", "Nb", "Nb", "Nb", "Nb", "Nb", "Nb", "Si", "Si", "Si", "Si", "Si", "Si", "Nb", "Nb", "Si", "Nb", "Nb", "Si", "Si", "Si", "As", "As", "Nb", "As", "As", "As", "As", "Al", "Al", "Al", "Al", "Al", "Al", "As", "As", "As", "As", "As", "As", "Ga", "Ga", "Ga", "Ga", "Ga", "Ga", "As", "As", "As", "As", "As", "As", "Al", "Al", "Al", "Al", "Al", "Al", "As", "As", "As", "As", "As", "As", "Ga", "Ga", "Ga", "Ga", "Ga", "Ga", "As", "As", "As", "As", "As", "As", "Al", "Al", "Al", "Al", "Al", "Al", "As", "As", "As", "As", "As", "As", "Ga", "Ga", "Ga", "Ga", "Ga", "Ga", "As", "As", "As", "As", "As", "As", "Al", "Al", "Al", "Al", "Al", "Al", "As", "As", "As", "As", "As", "As", "Ga", "Ga", "Ga", "Ga", "Ga", "Ga", "As", "As", "As", "As", "As", "Nb", "As", "Nb", "Nb", "Si", "Si", "Si", "Si", "Si", "Si", "Nb", "Nb", "Si", "Si", "Nb", "Si", "Si", "Si", "Si", "Si", "Si", "Si", "Si", "Nb", "Nb", "Si", "Si", "Nb", "Nb", "Nb", "Si", "Si", "Si", "Si", "Si", "Si", "Si", "Nb", "Nb", "Nb", "Nb", "Nb", "Si", "Si", "Si", "Si", "Si", "Nb", "Nb", "Nb", "Nb", "Nb", "Si", "Si", "Si", "Si", "Si", "Si", "Si", "Si", "Si", "Si", "Si", "Si", "Si", "Si", "Si", "Si", "Si", "Si", "Si", "Si", "Nb", "Nb", "Nb", "Nb", "Nb"], "cartesian_positions_angstrom": [[-4.887, -4.888, -15.637], [-3.409, -7.327, -15.632], [-7.455, -9.675, -15.634], [-8.879, -2.522, -15.622], [-4.846, -9.754, -15.631], [-7.414, -0.075, -15.593], [-4.899, -0.089, -15.588], [-3.441, -2.477, -15.581], [-8.899, -7.311, -15.583], [-7.456, -4.866, -15.605], [-2.146, -0.077, -15.604], [-10.176, -9.712, -15.593], [-6.145, -7.335, -15.603], [-6.148, -2.503, -15.589], [-2.168, -4.871, -15.571], [-4.233, -6.169, -13.541], [-1.475, -1.419, -13.476], [-6.84, -10.78, -13.469], [-6.839, -5.99, -13.499], [-9.236, -10.801, -13.449], [-7.091, -1.395, -13.464], [-9.62, -6.2, -13.424], [-4.199, -11.035, -13.423], [-4.095, -1.162, -13.417], [-5.345, -8.623, -13.428], [-8.118, -8.43, -13.352], [-8.215, -3.745, -13.344], [-5.335, -3.744, -13.316], [-2.919, -8.506, -13.308], [-2.965, -3.652, -13.263], [-6.169, -0.029, -11.567], [-6.105, -12.031, -11.428], [-8.204, -6.072, -11.343], [-6.149, -7.898, -11.294], [-6.359, -3.943, -11.191], [-9.735, -8.304, -11.2], [-1.761, -3.929, -11.182], [-2.997, -6.116, -11.065], [-6.082, -10.014, -9.972], [-6.126, -1.934, -9.873], [-1.99, -1.905, -9.871], [-10.018, -10.222, -9.793], [-5.984, -5.936, -9.675], [-3.836, -6.022, -8.631], [-8.172, -6.02, -8.57], [-4.068, -10.074, -8.526], [-4.049, -1.958, -8.54], [-8.002, -10.079, -8.442], [-8.065, -1.94, -8.411], [-3.989, -8.015, -7.149], [-3.984, -4.02, -7.156], [-8.026, -7.986, -7.118], [-8.019, -4.053, -7.118], [-4.003, -0.02, -7.039], [-4.037, -12.004, -7.016], [-10.033, -8.028, -5.681], [-2.001, -4.01, -5.684], [-6.004, -8.023, -5.698], [-5.997, -4.021, -5.7], [-10.036, -12.038, -5.646], [-6.033, -12.045, -5.621], [-10.037, -10.037, -4.256], [-2.007, -6.022, -4.256], [-6.022, -10.037, -4.256], [-6.022, -6.022, -4.256], [-6.022, -2.007, -4.256], [-2.007, -2.007, -4.256], [-8.029, -10.037, -2.844], [-8.029, -6.022, -2.844], [-4.015, -10.037, -2.844], [-4.015, -6.022, -2.844], [-4.015, -2.007, -2.844], [-8.029, -2.007, -2.844], [-8.029, -8.029, -1.422], [-8.029, -4.015, -1.422], [-4.015, -8.029, -1.422], [-4.015, -4.015, -1.422], [-8.029, -12.044, -1.422], [0.0, 0.0, -1.422], [-10.037, -8.029, 0.0], [-2.007, -4.015, 0.0], [-6.022, -8.029, 0.0], [-6.022, -4.015, 0.0], [-10.037, -12.044, 0.0], [-6.022, -12.044, 0.0], [-10.037, -10.037, 1.411], [-2.007, -6.022, 1.411], [-6.022, -10.037, 1.411], [-6.022, -6.022, 1.411], [-6.022, -2.007, 1.411], [-2.007, -2.007, 1.411], [-8.029, -10.037, 2.822], [-8.029, -6.022, 2.822], [-4.015, -10.037, 2.822], [-4.015, -6.022, 2.822], [-4.015, -2.007, 2.822], [-8.029, -2.007, 2.822], [-8.029, -8.029, 4.245], [-8.029, -4.015, 4.245], [-4.015, -8.029, 4.245], [-4.015, -4.015, 4.245], [-8.029, -12.044, 4.245], [0.0, 0.0, 4.245], [-10.032, -8.057, 5.668], [-2.007, -4.015, 5.644], [-6.027, -8.014, 5.682], [-6.022, -4.016, 5.672], [-10.032, -12.06, 5.683], [-6.026, -12.018, 5.668], [-2.039, -6.029, 7.038], [-1.973, -2.002, 7.039], [-6.049, -2.026, 7.11], [-5.994, -6.006, 7.111], [-6.03, -10.015, 7.106], [-10.027, -10.059, 7.108], [-8.076, -5.892, 8.444], [-3.968, -2.143, 8.443], [-4.015, -10.036, 8.484], [-3.973, -6.052, 8.534], [-8.068, -1.98, 8.535], [-8.028, -10.039, 8.557], [-8.056, -7.826, 9.84], [-3.986, -0.209, 9.839], [-4.027, -11.995, 9.937], [-4.001, -8.079, 9.94], [-8.062, -3.96, 9.997], [-3.979, -4.074, 9.996], [-6.083, -8.089, 11.241], [-9.974, -11.978, 11.236], [-6.02, -4.021, 11.274], [-10.019, -8.042, 11.446], [-2.024, 0.002, 11.444], [-8.027, -10.04, 11.573], [-2.005, -4.018, 11.659], [-2.015, -1.671, 13.569], [-10.027, -6.371, 13.571], [-7.353, -11.297, 13.678], [-8.701, -8.792, 13.68], [-4.612, -11.303, 13.693], [-3.415, -8.784, 13.689], [-7.408, -6.391, 13.708], [-4.635, -1.654, 13.709], [-10.031, -11.282, 13.7], [-6.025, -8.807, 13.699], [-7.426, -1.582, 13.731], [-4.612, -6.462, 13.73], [-6.02, -4.02, 13.748], [-8.605, -4.033, 13.771], [-3.436, -4.008, 13.77], [-8.698, -6.479, 15.867], [-3.345, -1.564, 15.867], [-0.666, -1.68, 15.872], [-3.345, -6.364, 15.874], [-7.368, -8.794, 15.875], [-8.688, -11.297, 15.876], [-6.019, -11.246, 15.894], [-10.037, -8.845, 15.892], [-11.393, -11.178, 15.903], [-4.663, -8.912, 15.901], [-2.006, -4.022, 15.916], [-6.024, -1.594, 15.914], [-6.018, -6.451, 15.911], [-7.363, -3.941, 15.945], [-4.678, -4.102, 15.944], [-2.733, -0.416, 18.094], [-10.772, -10.042, 18.099], [-6.756, -7.642, 18.105], [-2.736, -5.233, 18.108], [-6.756, -2.807, 18.115], [-8.028, -0.413, 18.096], [-8.03, -10.043, 18.083], [-4.015, -7.635, 18.092], [-8.029, -5.23, 18.106], [-4.011, -2.813, 18.105], [-5.286, -0.406, 18.106], [-5.29, -10.041, 18.098], [-9.309, -7.632, 18.094], [-5.284, -5.238, 18.113], [-1.278, -2.812, 18.108], [-2.007, -1.608, 20.306], [-10.036, -11.247, 20.297], [-6.022, -8.845, 20.307], [-10.032, -6.432, 20.306], [-6.021, -4.025, 20.298], [-7.384, -1.669, 20.308], [-7.385, -11.304, 20.288], [-3.369, -8.899, 20.298], [-7.38, -6.492, 20.3], [-3.366, -4.083, 20.29], [-4.657, -11.19, 20.289], [-8.676, -8.787, 20.296], [-4.656, -6.378, 20.3], [-8.673, -3.962, 20.293], [-4.662, -1.553, 20.303], [-11.399, -11.198, 22.518], [-7.382, -8.784, 22.521], [-3.369, -6.378, 22.513], [-7.375, -3.959, 22.523], [-3.368, -1.557, 22.515], [-0.65, -1.669, 22.527], [-8.678, -11.306, 22.513], [-4.663, -8.906, 22.526], [-8.671, -6.493, 22.516], [-4.66, -4.082, 22.507], [-6.025, -1.611, 22.532], [-6.02, -11.243, 22.501], [-10.039, -8.84, 22.52], [-6.016, -6.439, 22.52], [-2.005, -4.031, 22.502]]}}, {"contact_face": "(10-10)", "contact_strains_percent": [4.0, -1.8], "area_angstrom2": 96.7, "formula": "Al24As54Ga24Nb33Si59", "electron_barrier_eV": 0.75, "hole_barrier_eV": 0.99, "interface_energy_J_per_m2": 1.51, "rough_electron_barriers_at_the_semiconductors_upper_and_lower_faces_from_the_field_in_its_middle_eV": [0.66, 0.84], "k_mesh": [4, 2, 1], "largest_force_eV_per_angstrom": 0.03, "relaxation_settled": true, "thickest_mixed_layer_angstrom": 0.0, "contact_atoms": 92, "contact_atoms_over_3.6_angstrom_from_the_semiconductors": 60, "structure_from_the_learned_potential": {"lattice_angstrom": [[8.029, 0.0, 0.0], [0.0, 12.044, 0.0], [0.516, -2.111, 38.528]], "species": ["Nb", "Nb", "Nb", "Si", "Si", "Si", "Si", "Si", "Si", "Si", "Si", "Si", "Nb", "Nb", "Nb", "Nb", "Nb", "Nb", "Si", "Si", "Si", "As", "As", "As", "As", "As", "As", "Al", "Al", "Al", "Al", "Al", "Al", "As", "As", "As", "As", "As", "As", "Ga", "Ga", "Ga", "Ga", "Ga", "Ga", "As", "As", "As", "As", "As", "As", "Al", "Al", "Al", "Al", "Al", "Al", "As", "As", "As", "As", "As", "As", "Ga", "Ga", "Ga", "Ga", "Ga", "Ga", "As", "As", "As", "As", "As", "As", "Al", "Al", "Al", "Al", "Al", "Al", "As", "As", "As", "As", "As", "As", "Ga", "Ga", "Ga", "Ga", "Ga", "Ga", "As", "As", "As", "As", "As", "As", "Al", "Al", "Al", "Al", "Al", "Al", "As", "As", "As", "As", "As", "As", "Ga", "Ga", "Ga", "Ga", "Ga", "Ga", "As", "As", "As", "As", "As", "As", "Si", "Si", "Nb", "Nb", "Si", "Si", "Nb", "Nb", "Nb", "Nb", "Si", "Si", "Si", "Si", "Si", "Si", "Si", "Nb", "Nb", "Nb", "Si", "Si", "Si", "Si", "Si", "Si", "Si", "Si", "Si", "Nb", "Nb", "Nb", "Nb", "Nb", "Nb", "Si", "Si", "Si", "Si", "Si", "Si", "Si", "Si", "Si", "Nb", "Nb", "Nb", "Si", "Si", "Si", "Si", "Si", "Si", "Si", "Si", "Si", "Nb", "Nb", "Nb", "Nb", "Nb", "Nb", "Si", "Si", "Si", "Si", "Si", "Si", "Si", "Si", "Si"], "cartesian_positions_angstrom": [[3.492, 6.116, -14.984], [0.801, 10.12, -14.973], [6.168, 2.099, -14.958], [1.901, 0.485, -14.389], [2.399, 3.712, -14.376], [7.272, 4.504, -14.366], [4.589, 8.513, -14.357], [7.739, 7.729, -14.35], [5.061, 11.753, -14.334], [2.149, 8.114, -13.71], [4.824, 4.109, -13.696], [7.498, 0.096, -13.67], [0.636, 2.427, -12.95], [3.672, 1.749, -12.929], [5.976, 6.447, -12.888], [6.339, 9.794, -12.873], [1.043, 5.76, -12.85], [3.246, 10.458, -12.824], [3.516, 6.246, -12.309], [0.768, 9.947, -12.309], [6.161, 2.339, -12.245], [1.788, 0.423, -11.492], [2.48, 3.703, -11.431], [7.196, 4.44, -11.43], [5.152, 11.76, -11.418], [4.483, 8.424, -11.4], [7.811, 7.754, -11.375], [1.842, 5.855, -10.121], [2.277, 10.315, -10.094], [6.002, 6.224, -10.044], [6.148, 9.865, -9.984], [5.876, 1.625, -9.912], [1.922, 2.052, -9.688], [3.932, 6.046, -8.676], [0.177, 10.057, -8.641], [7.983, 6.02, -8.506], [4.133, 10.086, -8.477], [7.869, 1.985, -8.473], [3.986, 1.999, -8.418], [4.012, 8.024, -7.139], [0.068, 8.051, -7.129], [3.981, 4.099, -7.124], [0.034, 11.997, -7.104], [7.935, 4.037, -7.068], [4.055, 12.033, -7.004], [6.078, -0.011, -5.645], [5.955, 4.029, -5.652], [6.047, 8.033, -5.717], [2.016, -0.005, -5.654], [1.968, 4.016, -5.695], [2.037, 8.029, -5.672], [6.022, 10.037, -4.256], [6.022, 2.007, -4.256], [6.022, 6.022, -4.256], [2.007, 10.037, -4.256], [2.007, 2.007, -4.256], [2.007, 6.022, -4.256], [0.0, 10.037, -2.844], [0.0, 2.007, -2.844], [0.0, 6.022, -2.844], [4.015, 10.037, -2.844], [4.015, 2.007, -2.844], [4.015, 6.022, -2.844], [0.0, 0.0, -1.422], [8.029, 4.015, -1.422], [8.029, 8.029, -1.422], [4.015, 12.044, -1.422], [4.015, 4.015, -1.422], [4.015, 8.029, -1.422], [6.022, 0.0, 0.0], [6.022, 4.015, 0.0], [6.022, 8.029, 0.0], [2.007, 0.0, 0.0], [2.007, 4.015, 0.0], [2.007, 8.029, 0.0], [6.022, 10.037, 1.411], [6.022, 2.007, 1.411], [6.022, 6.022, 1.411], [2.007, 10.037, 1.411], [2.007, 2.007, 1.411], [2.007, 6.022, 1.411], [0.0, 10.037, 2.822], [0.0, 2.007, 2.822], [0.0, 6.022, 2.822], [4.015, 10.037, 2.822], [4.015, 2.007, 2.822], [4.015, 6.022, 2.822], [0.0, 0.0, 4.245], [8.029, 4.015, 4.245], [8.029, 8.029, 4.245], [4.015, 12.044, 4.245], [4.015, 4.015, 4.245], [4.015, 8.029, 4.245], [6.031, 0.018, 5.661], [6.03, 4.027, 5.687], [6.03, 8.008, 5.681], [2.0, 0.014, 5.681], [2.001, 3.994, 5.687], [2.0, 8.004, 5.661], [1.984, 10.02, 7.034], [6.041, 10.046, 7.033], [1.998, 6.004, 7.078], [6.029, 2.017, 7.08], [2.008, 2.007, 7.127], [6.02, 6.014, 7.127], [4.013, 10.028, 8.365], [8.027, 10.029, 8.478], [3.977, 6.016, 8.525], [4.049, 1.994, 8.528], [0.025, 6.037, 8.57], [8.003, 1.979, 8.569], [4.04, 8.091, 9.842], [3.993, 11.962, 9.846], [4.015, 4.005, 9.937], [8.025, 4.008, 9.947], [0.046, 11.979, 9.98], [7.985, 8.079, 9.982], [2.055, 8.519, 11.229], [5.978, 11.538, 11.232], [5.957, 7.988, 11.357], [2.073, 0.017, 11.357], [1.967, 3.632, 11.524], [6.053, 4.372, 11.527], [2.368, 7.256, 13.137], [5.643, 0.756, 13.136], [2.455, 10.307, 13.24], [5.556, 9.745, 13.24], [2.899, 4.996, 13.24], [5.11, 3.014, 13.243], [7.796, 2.482, 13.251], [5.178, 6.356, 13.252], [0.212, 5.525, 13.254], [2.839, 1.657, 13.255], [8.018, 10.025, 13.986], [6.904, 7.746, 14.556], [1.109, 0.258, 14.555], [4.121, 11.712, 14.634], [3.892, 8.338, 14.639], [1.486, 3.668, 14.707], [6.524, 4.335, 14.71], [4.005, 4.005, 15.372], [1.315, 8.068, 15.375], [6.694, 11.983, 15.376], [7.718, 2.322, 15.917], [2.386, 10.403, 15.963], [5.065, 6.389, 15.91], [2.95, 1.62, 15.912], [5.628, 9.65, 15.968], [0.295, 5.683, 15.919], [2.672, 6.011, 16.612], [5.345, 1.995, 16.615], [8.023, 10.025, 16.607], [1.541, 3.671, 17.356], [4.241, 11.702, 17.35], [6.891, 7.681, 17.352], [6.469, 4.337, 17.358], [1.117, 0.325, 17.351], [3.769, 8.347, 17.352], [4.003, 4.003, 18.145], [6.692, 12.031, 18.149], [1.313, 8.015, 18.148], [0.174, 5.741, 18.747], [2.851, 1.722, 18.745], [5.522, 9.745, 18.754], [7.835, 2.265, 18.749], [2.484, 10.303, 18.75], [5.158, 6.284, 18.752], [2.665, 6.013, 19.437], [5.343, 1.992, 19.437], [8.017, 10.024, 19.453], [6.44, 4.37, 20.061], [1.089, 0.357, 20.057], [3.759, 8.385, 20.062], [1.576, 3.639, 20.062], [4.252, 11.663, 20.062], [6.923, 7.651, 20.065], [1.326, 8.016, 20.762], [4.011, 4.005, 20.758], [6.687, 12.03, 20.757], [0.204, 5.68, 21.478], [2.889, 1.667, 21.468], [5.55, 9.693, 21.484], [5.125, 6.343, 21.48], [7.808, 2.326, 21.474], [2.448, 10.352, 21.468], [2.663, 6.01, 22.268], [5.349, 1.984, 22.27], [8.012, 10.024, 22.283], [6.86, 7.75, 22.886], [1.522, 3.728, 22.88], [4.191, 11.754, 22.88], [6.495, 4.275, 22.879], [1.143, 0.263, 22.872], [3.808, 8.289, 22.898]]}, "structure_relaxed_in_r2scan": {"lattice_angstrom": [[8.029, 0.0, 0.0], [0.0, 12.044, 0.0], [0.522, -2.109, 38.544]], "species": ["Nb", "Nb", "Nb", "Si", "Si", "Si", "Si", "Si", "Si", "Si", "Si", "Si", "Nb", "Nb", "Nb", "Nb", "Nb", "Nb", "Si", "Si", "Si", "As", "As", "As", "As", "As", "As", "Al", "Al", "Al", "Al", "Al", "Al", "As", "As", "As", "As", "As", "As", "Ga", "Ga", "Ga", "Ga", "Ga", "Ga", "As", "As", "As", "As", "As", "As", "Al", "Al", "Al", "Al", "Al", "Al", "As", "As", "As", "As", "As", "As", "Ga", "Ga", "Ga", "Ga", "Ga", "Ga", "As", "As", "As", "As", "As", "As", "Al", "Al", "Al", "Al", "Al", "Al", "As", "As", "As", "As", "As", "As", "Ga", "Ga", "Ga", "Ga", "Ga", "Ga", "As", "As", "As", "As", "As", "As", "Al", "Al", "Al", "Al", "Al", "Al", "As", "As", "As", "As", "As", "As", "Ga", "Ga", "Ga", "Ga", "Ga", "Ga", "As", "As", "As", "As", "As", "As", "Si", "Si", "Nb", "Nb", "Si", "Si", "Nb", "Nb", "Nb", "Nb", "Si", "Si", "Si", "Si", "Si", "Si", "Si", "Nb", "Nb", "Nb", "Si", "Si", "Si", "Si", "Si", "Si", "Si", "Si", "Si", "Nb", "Nb", "Nb", "Nb", "Nb", "Nb", "Si", "Si", "Si", "Si", "Si", "Si", "Si", "Si", "Si", "Nb", "Nb", "Nb", "Si", "Si", "Si", "Si", "Si", "Si", "Si", "Si", "Si", "Nb", "Nb", "Nb", "Nb", "Nb", "Nb", "Si", "Si", "Si", "Si", "Si", "Si", "Si", "Si", "Si"], "cartesian_positions_angstrom": [[3.481, 6.112, -14.997], [0.809, 10.132, -14.984], [6.16, 2.098, -14.978], [1.89, 0.481, -14.381], [2.404, 3.717, -14.362], [7.253, 4.473, -14.347], [4.582, 8.482, -14.332], [7.742, 7.762, -14.32], [5.074, 11.766, -14.34], [2.147, 8.115, -13.72], [4.817, 4.108, -13.686], [7.491, 0.105, -13.658], [0.622, 2.455, -12.948], [3.675, 1.727, -12.935], [5.963, 6.438, -12.896], [6.349, 9.792, -12.884], [1.026, 5.769, -12.854], [3.266, 10.465, -12.858], [3.501, 6.203, -12.322], [0.776, 10.054, -12.314], [6.155, 2.303, -12.287], [1.778, 0.426, -11.494], [2.475, 3.678, -11.426], [7.209, 4.438, -11.431], [5.153, 11.76, -11.419], [4.496, 8.45, -11.429], [7.74, 7.739, -11.364], [1.855, 5.828, -10.128], [2.254, 10.302, -10.116], [5.986, 6.162, -10.039], [6.185, 9.852, -10.005], [5.867, 1.677, -9.945], [1.91, 2.042, -9.692], [3.929, 6.036, -8.656], [0.18, 10.053, -8.617], [7.991, 6.024, -8.501], [4.133, 10.06, -8.504], [7.859, 1.998, -8.463], [3.983, 1.993, -8.416], [4.013, 8.021, -7.134], [0.062, 8.05, -7.12], [3.99, 4.077, -7.12], [0.02, 12.01, -7.105], [7.954, 4.037, -7.063], [4.045, 12.016, -7.024], [6.062, -0.012, -5.648], [5.965, 4.029, -5.651], [6.043, 8.032, -5.708], [2.01, -0.005, -5.658], [1.978, 4.016, -5.687], [2.036, 8.03, -5.669], [6.022, 10.037, -4.256], [6.022, 2.007, -4.256], [6.022, 6.022, -4.256], [2.007, 10.037, -4.256], [2.007, 2.007, -4.256], [2.007, 6.022, -4.256], [0.0, 10.037, -2.844], [0.0, 2.007, -2.844], [0.0, 6.022, -2.844], [4.015, 10.037, -2.844], [4.015, 2.007, -2.844], [4.015, 6.022, -2.844], [0.0, 0.0, -1.422], [8.029, 4.015, -1.422], [8.029, 8.029, -1.422], [4.015, 12.044, -1.422], [4.015, 4.015, -1.422], [4.015, 8.029, -1.422], [6.022, 0.0, 0.0], [6.022, 4.015, 0.0], [6.022, 8.029, 0.0], [2.007, 0.0, 0.0], [2.007, 4.015, 0.0], [2.007, 8.029, 0.0], [6.022, 10.037, 1.411], [6.022, 2.007, 1.411], [6.022, 6.022, 1.411], [2.007, 10.037, 1.411], [2.007, 2.007, 1.411], [2.007, 6.022, 1.411], [0.0, 10.037, 2.822], [0.0, 2.007, 2.822], [0.0, 6.022, 2.822], [4.015, 10.037, 2.822], [4.015, 2.007, 2.822], [4.015, 6.022, 2.822], [0.0, 0.0, 4.245], [8.029, 4.015, 4.245], [8.029, 8.029, 4.245], [4.015, 12.044, 4.245], [4.015, 4.015, 4.245], [4.015, 8.029, 4.245], [6.028, 0.021, 5.657], [6.028, 4.024, 5.674], [6.029, 8.009, 5.673], [2.0, 0.015, 5.673], [2.002, 3.999, 5.674], [2.001, 8.003, 5.657], [1.987, 10.021, 7.035], [6.044, 10.046, 7.034], [2.007, 6.0, 7.085], [6.022, 2.023, 7.085], [1.995, 2.014, 7.124], [6.033, 6.009, 7.123], [4.016, 10.031, 8.37], [8.029, 10.032, 8.47], [3.999, 6.01, 8.518], [4.03, 2.01, 8.518], [0.031, 6.034, 8.562], [7.997, 1.985, 8.563], [4.067, 8.078, 9.844], [3.968, 11.985, 9.842], [4.013, 4.01, 9.965], [8.029, 4.009, 9.965], [0.004, 11.985, 9.971], [8.027, 8.076, 9.971], [2.094, 8.506, 11.222], [5.938, 11.555, 11.224], [6.01, 7.984, 11.334], [2.023, 0.027, 11.33], [1.962, 3.689, 11.536], [6.064, 4.32, 11.537], [2.294, 7.276, 13.157], [5.717, 0.736, 13.162], [2.466, 10.354, 13.237], [5.551, 9.7, 13.239], [2.914, 5.046, 13.264], [5.101, 2.968, 13.265], [7.827, 2.453, 13.239], [5.246, 6.373, 13.254], [0.185, 5.555, 13.238], [2.772, 1.638, 13.254], [8.022, 10.026, 14.031], [6.907, 7.766, 14.584], [1.107, 0.242, 14.58], [4.117, 11.756, 14.628], [3.898, 8.294, 14.629], [1.464, 3.715, 14.72], [6.551, 4.295, 14.722], [4.006, 4.005, 15.376], [1.324, 8.066, 15.397], [6.691, 11.985, 15.401], [7.741, 2.321, 15.926], [2.405, 10.401, 15.937], [5.076, 6.388, 15.896], [2.94, 1.618, 15.898], [5.608, 9.651, 15.937], [0.275, 5.688, 15.926], [2.668, 6.006, 16.652], [5.345, 2.006, 16.648], [8.022, 10.023, 16.637], [1.531, 3.674, 17.354], [4.243, 11.703, 17.335], [6.879, 7.682, 17.354], [6.484, 4.336, 17.353], [1.13, 0.325, 17.349], [3.777, 8.349, 17.341], [4.007, 4.004, 18.13], [6.692, 12.036, 18.158], [1.323, 8.018, 18.152], [0.169, 5.742, 18.776], [2.844, 1.719, 18.765], [5.518, 9.738, 18.772], [7.845, 2.269, 18.77], [2.495, 10.312, 18.764], [5.168, 6.286, 18.774], [2.669, 6.014, 19.445], [5.344, 1.994, 19.446], [8.022, 10.027, 19.459], [6.438, 4.356, 20.082], [1.089, 0.348, 20.079], [3.755, 8.379, 20.078], [1.581, 3.649, 20.083], [4.256, 11.672, 20.074], [6.924, 7.666, 20.081], [1.33, 8.023, 20.777], [4.007, 4.006, 20.78], [6.682, 12.032, 20.768], [0.194, 5.695, 21.503], [2.883, 1.675, 21.481], [5.554, 9.705, 21.489], [5.145, 6.327, 21.498], [7.814, 2.316, 21.49], [2.454, 10.349, 21.475], [2.67, 6.011, 22.262], [5.346, 1.989, 22.259], [8.02, 10.031, 22.269], [6.863, 7.741, 22.912], [1.511, 3.726, 22.907], [4.184, 11.737, 22.906], [6.503, 4.275, 22.907], [1.152, 0.283, 22.902], [3.825, 8.298, 22.91]]}}], "notes_on_the_results": {"notes": ["in cells 1, 2 and 3 the two interfaces together are rich in the semiconductor's anions, as the search could choose among a face's endings and add atoms; a real contact with fewer to draw on could have another barrier", "the search could add or remove atoms at the chemical potentials given, as if from a reservoir, and the interface energy includes what that gained; had the two crystals been their only source, with pure elements left over or the alloy's proportions shifted, the same cells would give 1.94 J/m², or less if those elements reacted in turn", "along (001) this ordered alloy is a stack of pure planes, and the search tried only three of each face's four endings, so which parent compound's layer meets the contact, and a surplus of up to a plane, may come from that limit or from only a slight preference"]}, "run_times": ["structure search with the learned potential PET-MAD, 3 runs (194 to 209 atoms): 734 to 950 s each on 16 vCPUs (Intel Xeon).", "r²SCAN relaxation in our DFT code, 3 runs (194 to 209 atoms): 400 to 596 s each on 16 vCPUs (AMD EPYC).", "r²SCAN single point in our DFT code (194 atoms): 1,099 s on 16 vCPUs (Intel Xeon).", "r²SCAN single point in our DFT code (209 atoms): 123 s on 60 vCPUs (AMD EPYC).", "r²SCAN single point in our DFT code (194 atoms): 183 s on 16 vCPUs (AMD EPYC)."]}